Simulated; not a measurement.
{"formula": "TaNi3", "space_group": "I4/mmm", "property": "surface energy and work function", "of": {"face": "(1 1 2)", "termination": "TaNi3, with TaNi3 at 2.10 Å beneath it as cut"}, "method": {"name": "r²SCAN on a slab", "program": "dft", "known_error": "In our r²SCAN tests, work functions were 0.2 eV too low on average and up to 0.7 (37 faces of 16 crystals), and five elements' mean surface energies within 21% of measurement; compounds' are untested."}, "notes": ["The slab has no spin, so any moment that Ni would take up at the face is left out.", "The surface stress is rough: in our test on one face of a metal, it went from 0.8 to 1.9 N/m with the mesh and the thickness.", "The cut breaks 26.2 Ni–Ni (2.54 to 2.58 Å) and 26.2 Ta–Ni (2.54 to 2.58 Å) bonds per nm², for the two new faces together.", "The slab is bare and stoichiometric. A learned potential (PET-OMat) chose its cut and starting positions, from which r²SCAN relaxed it. A reconstruction may have been missed, and no other thickness was tried.", "The values leave out spin–orbit coupling."], "structure": {"cell": {"a": 3.599, "c": 7.416}, "sites": [["Ta", "2a", 0, 0, 0], ["Ni", "2b", 0, 0, 0.5], ["Ni", "4d", 0, 0.5, 0.25]], "relaxed_in": "r²SCAN", "starting_structure": "a measured one from the Crystallography Open Database", "slab": {"atoms": 28, "thickness_A": 14.7, "surface_cell": {"a": 4.5, "b": 5.09, "gamma": 90.0}}}, "values": {"surface_energy_J_per_m2": 2.57, "work_function_eV": 4.93, "tensile_surface_stress_averaged_over_directions_N_per_m": 3.3, "outer_atoms_move_out_from_slab_middle_A": {"Ni": -0.03, "Ta": -0.08}}, "ground_state": {"method": "r²SCAN", "program": "dft", "energy_above_hull_meV_per_atom": 0, "magnetic_order": "none"}, "run_times": {"this_property": ["The learned potential PET-OMat, first guess at the structure, which DFT may not use (4 atoms): 11 s on 4 vCPUs (Intel Xeon).", "The learned potential PET-OMat, screening and relaxations of candidate slabs, 3 runs (at most 112 atoms): from 22 s (1 face) to 94 s (13 faces) on 16 vCPUs (AMD EPYC), summing to 2.4 min.", "r²SCAN relaxation in a fixed cell, 4 runs (cell with vacuum, 4 steps): from 76 s (16 atoms, 121 k-points) to 7.2 min (40 atoms, 55 k-points) on 16 vCPUs, summing to 16 min.", "r²SCAN single point, 3 runs (cell with vacuum): from 1.8 min (28 atoms, 143 k-points) to 2.3 min (40 atoms, 112 k-points) on 16 vCPUs (AMD EPYC), summing to 6.0 min.", "r²SCAN single point, 5 runs: from 84 s (4 atoms, 4,608 k-points) to 2.8 min (16 atoms, 256 k-points, cell with vacuum) on 4 vCPUs (Intel Xeon), summing to 11 min.", "Together these used 7.2 vCPU-hours.", "These runs were for 4 cuts of its faces together."]}}